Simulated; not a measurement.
{"formula": "NaCrF4", "space_group": "P2_1/c", "property": "band gap", "method": {"name": "HSE06, without phonons or spin–orbit coupling", "program": "dft", "known_error": "In our tests on 44 magnetic insulators of 3d metals, HSE06 missed the measured gap, mostly an edge of absorption, by 0.7 eV on average, and was usually too wide."}, "notes": ["Excitations within a partly filled d shell can absorb light far below this gap.", "Coordinates of k are in the reciprocal axes of the conventional cell.", "The remaining notes are on the crystal's structure and ground state.", "A crystal with this formula and space group has been made, but this one began from another, predicted structure, and needn't have the same arrangement of atoms.", "r²SCAN+U can choose the wrong magnetic order, or give one to a crystal that really has none."], "caution": "The crystal's structure or ground state is in some doubt; see the notes after the results.", "values": {"band_gap_eV": 5.08, "gap_type": "direct", "valence_top_at": "zone-boundary point k = (0.5, 0, 0)", "conduction_bottom_at": "zone-boundary point k = (0.5, 0, 0)", "least_direct_gap_eV": 5.08, "sizes_of_the_largest_moments_within_atomic_spheres_μB": {"Cr": 2.39}}, "structure": {"cell": {"a": 5.921, "b": 4.831, "c": 5.515, "beta": 108.74}, "sites": [["Na", "2a", 0, 0, 0], ["Cr", "2d", 0.5, 0, 0.5], ["F", "4e", 0.1944, 0.1537, 0.3964], ["F", "4e", 0.3879, 0.7204, 0.6883]], "relaxed_in": "r²SCAN+U (U = 1 eV on Cr)", "starting_structure": "a calculated one from the Alexandria database"}, "ground_state": {"method": "r²SCAN+U", "program": "dft", "energy_above_hull_meV_per_atom": 10, "band_gap_eV": 3.28, "magnetic_order": "antiferromagnetic"}, "notes_on_the_results": {"notes": ["The remaining notes are on the crystal's structure and ground state.", "The crystal lies 10 meV per atom above another structure of this formula, a measured one (COD 1536792) in space group P2_1/c too but with its atoms arranged differently."]}, "run_times": {"this_property": ["HSE06 single point with band energies (12 atoms, 36 k-points, bands at 8 k-points, spin-polarised): 24 s on 16 vCPUs (Intel Xeon)."]}}